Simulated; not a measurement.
{"formula": "Sr3CoSb2O9", "space_group": "C2/m", "property": "band gap", "method": {"name": "HSE06, without phonons or spin–orbit coupling, but for the values that name the coupling", "program": "dft", "known_error": "In our tests on 44 magnetic insulators of 3d metals, HSE06 missed the measured gap, mostly an edge of absorption, by 0.7 eV on average, and was usually too wide."}, "notes": ["Whether the gap is direct is judged in the zone of the magnetic cell, which is twice as large as the crystal's primitive cell and folds its bands.", "That is with the moments along c, and is only an estimate, since a magnet's band edges may be other states in the two methods.", "The remaining notes are on the crystal's structure and ground state.", "r²SCAN+U can choose the wrong magnetic order, or give one to a crystal that really has none.", "With a U, an order of the d orbitals can distort a crystal far more than it really does."], "values": {"band_gap_eV": 2.32, "gap_type": "direct", "least_direct_gap_eV": 2.32, "band_gap_with_spin_orbit_eV": 2.32, "sizes_of_the_largest_moments_within_atomic_spheres_μB": {"Co": 2.62}}, "structure": {"cell": {"a": 17.753, "b": 8.124, "c": 5.617, "beta": 108.32}, "sites": [["Sr", "4g", 0, 0.2325, 0], ["Sr", "8j", 0.1732, 0.2422, 0.6749], ["Co", "4i", 0.1668, 0, 0.1674], ["Sb", "2c", 0, 0, 0.5], ["Sb", "2d", 0, 0.5, 0.5], ["Sb", "4i", 0.3345, 0, 0.8332], ["O", "4h", 0, 0.2559, 0.5], ["O", "4i", 0.0668, 0, 0.8474], ["O", "4i", 0.0942, 0, 0.3942], ["O", "4i", 0.2415, 0, 0.9499], ["O", "4i", 0.2681, 0, 0.4824], ["O", "4i", 0.4022, 0, 0.2111], ["O", "4i", 0.4379, 0, 0.7392], ["O", "8j", 0.1606, 0.2611, 0.1577]], "relaxed_in": "r²SCAN+U (U = 2.3 eV on Co)", "starting_structure": "a calculated one from the Materials Project"}, "ground_state": {"method": "r²SCAN+U", "program": "dft", "energy_above_hull_meV_per_atom": 0, "band_gap_eV": 1.63, "band_gap_with_spin_orbit_eV": 1.64, "magnetic_order": "antiferromagnetic"}, "notes_on_the_results": {"notes": ["Spin–orbit coupling doesn't change the gap in r²SCAN+U on this structure, and so is taken not to change HSE06's.", "The remaining notes are on the crystal's structure and ground state.", "The crystal's relaxation began in space group Immm with 30 atoms in the primitive cell, and didn't keep that symmetry."]}, "run_times": {"this_property": ["HSE06 single point with band energies (60 atoms, 9 k-points, bands at 6 k-points, spin-polarised): 3.7 min on 32 vCPUs (AMD EPYC)."]}}